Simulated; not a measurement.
{"formula": "DyAgSi", "space_group": "P-62m", "property": "orbital make-up of the electronic states", "method": {"name": "r²SCAN, with Löwdin's projections of the states", "program": "our DFT code", "known_error": "In our tests on 61 crystals, our DFT code and VASP agreed within 0.05 eV on a centre and 1 point on a share nine times in ten, but another choice of orbitals often changes a share by 10 to 60% of itself, and typically moves a centre by 0.1 eV, or by 0.3 for an early metal's d and 0.7 for a metal's p."}, "notes": ["Our DFT code projects the states on free atoms' orbitals, made orthogonal by Löwdin's method, and our own script averages over energy, so counts and shares are approximate.", "A shell's centre is the mean energy of the middle 80% of its filled states, over all its element's atoms, and its marks are the means around their 10% and 90% points. Its count includes its share of the bonds, so a formally empty shell has one too.", "Energies are from the Fermi level, and states are counted down to −12 eV, or −17 for Dy 5d and Si 3p. A shell may have gaps between its marks, so its centre is a mean and needn't be a level. Weight in a distant band can pull a mark far out, and the centre too.", "Densities of states are of both spins, and are converged to about 5%, except beside narrow peaks and in dips. Those at the Fermi level are averaged over about 0.1 eV, so beside a steep edge they take in its tail.", "The rest of the states lies in shells that aren't named, such as most elements' outer s, or in no orbital, as between the atoms. Most metals' empty p shells aren't projected on, so their neighbours' counts and shares take in part of that weight.", "The d shell of Dy is wide enough to take in part of the neighbours' states, so its weight in the filled states and at the Fermi level can be too high.", "The remaining notes are on the crystal's structure and ground state.", "Dy is calculated as trivalent, with its 4f electrons held in the core, so their moment and levels are left out. Its PAW file is pslibrary's, regenerated with an added f projector that was set by agreement with VASP."], "caution": "The crystal's structure or ground state is in some doubt; see the notes after the results.", "values": {"filled_shells": {"Dy 5d": {"electrons_per_atom": 2.2, "centre_eV": -2.62, "lower_mark_eV": -7.2, "upper_mark_eV": -0.6}, "Ag 4d": {"electrons_per_atom": 9.7, "centre_eV": -5.35, "lower_mark_eV": -6.1, "upper_mark_eV": -4.1}, "Si 3p": {"electrons_per_atom": 3.3, "centre_eV": -2.53, "lower_mark_eV": -5.7, "upper_mark_eV": -0.8}}, "states_at_the_fermi_level_per_eV_per_atom": 0.13, "mean_states_per_eV_per_atom_in_ranges_from_the_fermi_level": {"−1.5 to 0 eV": 0.46, "−0.3 to 0 eV": 0.15, "0 to 0.3 eV": 0.11, "0 to 1.5 eV": 0.4}, "shares_at_the_fermi_level_percent": {"Dy 5d": 59, "Si 3p": 28, "Ag 4d": 6, "the rest": 7}, "states_at_the_fermi_level_per_eV_per_atom_of_its_element": {"Dy 5d": 0.23, "Ag 4d": 0.023, "Si 3p": 0.11}}, "structure": {"cell": {"a": 7.018, "c": 4.181}, "sites": [["Dy", "3f", 0.4178, 0, 0], ["Ag", "3g", 0.7498, 0, 0.5], ["Si", "1a", 0, 0, 0], ["Si", "2d", "1/3", "2/3", 0.5]], "relaxed_in": "r²SCAN", "starting_structure": "a calculated one from the Materials Project"}, "ground_state": {"method": "r²SCAN", "program": "our DFT code", "energy_above_hull_meV_per_atom": 0, "magnetic_order_without_4f_moments": "none"}, "notes_on_the_results": {"notes": ["Within 1.5 eV of the Fermi level the density of states, per eV and atom and averaged over about 0.1 eV, is highest (0.95) at the lower end of that range. Within 1.5 eV of the Fermi level it is lowest (0.11) at +0.10 eV.", "The remaining notes are on the crystal's structure and ground state.", "Learned potentials relaxed some other structures of this formula and put them higher, and DFT didn't calculate them, so one may still be lower."]}, "run_times": {"this_property": ["Our DFT code, r²SCAN single point with density of states (9 atoms, 324 k-points, 1,936-point k-mesh for the density of states): 18 s on 16 vCPUs (AMD EPYC)."]}}